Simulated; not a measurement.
{"material": "amorphous SiO₂/largely crystalline HfO₂ with an oxide layer of 50% B and 50% Ca, at 10.9×10¹⁴ cations/cm²", "family": "thinner and thicker dipole layers between amorphous silica and largely crystalline hafnia", "design": {"dopant": "B", "codopant": "Ca", "share": 50, "cations": 12}, "added_cations_1e14_per_cm2": {"B": 5.44, "Ca": 5.44}, "method": "Learned potentials made this structure. NEP89 quenched the two films, and PET-MAD relaxed them, and then, with every mass set to 25 u, melted the middle of the stack at 5000 K, held it at 3200 K for 4.5 ps, cooled it to 1400 K in 9 ps and then to 100 K, and relaxed it. r²SCAN at 500 eV (PAW, Γ point, dipole correction) then relaxed it for up to 12 steps, towards 0.12 eV/Å. Atoms tagged 0 stayed where the potentials put them, and those tagged 2 moved as one body. The undoped stacks' and crystalline oxides' values were calculated beforehand in the DFT code, with the same PAW files. A threshold shift is the vacuum step of a blank, which is the same stack with a layer of HfO₂, less this stack's. The blank's layer has as many cations as this one. What HSE06 adds to the blank is taken from a blank with eight. No cell was tested for whether bonds still join the silica to the hafnia.", "check_against_measurements": "At this dose the method failed its check. With La, Al and Y, mean shifts from the blank were 0.37 V off, where predicting no shift gives 0.29, though the three came out in the measured order. From the stack with no layer, which wasn't the check's zero, they were 0.20 V off. The measured values were interpolated or scaled from other doses, and the other elements and quantities are unchecked at this one. No measured shift was compared for B. No measured shift was compared for Ca.", "limits": "There is no silicon channel, gate metal or fixed charge, and the layer was put at the interface by hand. The potentials have no explicit long-range electrostatics. PET-MAD's energies favour large dipoles more than r²SCAN's do, so it probably exaggerates differences between layers. The slab's free faces can set its gap. The melt's height is fixed by an assumed volume for each oxide, which the added thickness mostly repeats.", "note": "This is one small glass. Its step scatters from glass to glass by 0.6 to 1.2 V, depending on the layer, so only the mean of many is a prediction. A state's shares are as the DFT code divides it among the atoms, and another division would give other shares.", "zero_of_the_shifts": "The blank only adds HfO₂ to HfO₂, which should shift nothing, yet its vacuum step lies 0.41 ± 0.05 V from that of the stack with no layer, for an unknown cause. So the zero of these shifts is unsure by about that much, and those from the blank were mostly more negative than the measured ones.", "threshold_shift_of_all_cells_V": {"mean": -0.853, "standard_error": 0.074, "cells": 128, "mean_from_the_stack_with_no_layer": -0.443}, "r2SCAN": {"vacuum_step_hafnia_less_silica_eV": -0.457, "slab_gap_eV": 3.445, "highest_filled_state_shares": {"Si": 0.0, "O": 0.94, "Hf": 0.06, "Ca": 0.0, "B": 0.0}, "lowest_empty_state_shares": {"Si": 0.0, "O": 0.37, "Hf": 0.63, "Ca": 0.0, "B": 0.0}, "threshold_shift_V": -0.186, "largest_force_left_eV_per_angstrom": 0.287, "dopants": {"B": {"effective_coordination_number": 2.96, "oxygen_bond_angstrom": 1.371, "share_of_its_oxygens_on_Si": 0.06, "share_of_its_oxygens_on_Hf": 0.69}, "Ca": {"effective_coordination_number": 5.33, "oxygen_bond_angstrom": 2.34, "share_of_its_oxygens_on_Si": 0.36, "share_of_its_oxygens_on_Hf": 0.57}}, "Si_O_Si_bridges": 46, "oxygens_on_one_Si": 5, "O_O_bonds": 0}, "structure_from_the_learned_potentials": {"cell_angstrom": [10.5, 10.5, 30.0], "elements": "Si Si O O Si O Si O Si Si O O O O O O Si O O Si O O Si O O O O O Si O O O O Si O O Si Si O O Si O Si Si O O Si Si O O O O O O Si O O O O O O O Si O O Si O Si Si O O Si O O O O O O Hf O Hf O O O Hf O O O O O O O Hf O O Hf O O O Hf O Hf Hf Hf Hf O Hf O Hf Hf O Hf O O O O O Hf O O Hf Hf O O Hf Hf O O O O O O O O O Hf Hf O O O Hf O Hf Hf Ca O B O Ca B B O Ca Ca Ca B O O O O O O Ca O O O O B O O B", "tags": "010100001110000111011110010011111110011000011100010101100011100111101110222111122111211111221222111121221221211221212112212121111211122211211112111111111111111111111111111", "positions_angstrom": [[4.026, 0.804, 6.218], [8.126, 4.753, 10.93], [7.85, 9.579, 5.372], [7.038, 5.01, 12.105], [6.425, 9.243, 6.13], [7.815, 1.216, 8.586], [9.622, 6.257, 6.047], [5.628, 2.714, 8.865], [4.834, 7.972, 11.166], [2.547, 2.516, 10.692], [1.487, 5.442, 11.753], [0.784, 2.546, 5.527], [5.471, 4.987, 5.578], [0.204, 5.222, 5.347], [9.85, 6.064, 7.666], [5.692, 7.548, 9.758], [6.993, 2.194, 9.604], [1.998, 10.102, 9.837], [6.724, 6.075, 7.639], [6.505, 6.275, 9.22], [10.481, 4.322, 9.753], [3.589, 3.701, 10.374], [0.425, 4.309, 11.312], [9.876, 7.841, 5.7], [8.093, 5.905, 5.538], [3.706, 9.127, 11.573], [2.8, 4.302, 5.466], [1.184, 4.244, 7.54], [6.829, 6.496, 12.847], [6.669, 1.458, 11.014], [1.342, 6.437, 9.327], [2.114, 2.059, 9.215], [0.431, 1.465, 15.272], [4.657, 3.973, 9.169], [5.605, 5.072, 9.796], [3.598, 0.368, 7.752], [8.024, 10.09, 8.496], [1.888, 6.757, 10.839], [5.289, 7.009, 12.532], [4.524, 2.376, 6.062], [1.084, 0.961, 5.83], [5.212, 10.276, 5.746], [9.383, 9.387, 5.942], [7.57, 9.03, 11.433], [9.458, 4.599, 11.95], [9.162, 2.898, 15.956], [1.238, 4.073, 5.928], [2.177, 0.593, 8.54], [4.113, 4.438, 7.719], [3.191, 1.268, 11.508], [6.049, 7.687, 5.731], [3.472, 6.9, 10.84], [2.629, 0.649, 5.35], [8.206, 9.36, 9.949], [7.389, 1.183, 12.442], [6.734, 9.429, 7.732], [9.28, 9.691, 7.547], [1.032, 0.646, 7.418], [7.94, 3.426, 10.042], [1.242, 2.939, 11.587], [1.039, 7.927, 11.647], [10.432, 10.447, 5.249], [4.257, 4.004, 6.162], [8.164, 10.22, 12.406], [7.982, 6.022, 9.916], [1.066, 8.612, 13.147], [7.876, 7.587, 12.169], [0.467, 5.274, 8.56], [2.626, 10.234, 11.36], [5.994, 9.194, 11.457], [1.671, 10.114, 12.727], [6.55, 6.152, 6.045], [5.523, 9.872, 23.939], [7.989, 8.452, 22.596], [2.973, 9.995, 24.052], [1.038, 1.317, 18.553], [7.214, 6.226, 20.487], [0.211, 1.044, 21.999], [0.175, 7.624, 15.782], [10.496, 10.023, 24.095], [9.825, 1.448, 23.742], [0.694, 8.14, 17.637], [0.251, 8.237, 22.009], [4.757, 10.201, 14.796], [9.592, 4.786, 23.61], [6.8, 0.026, 20.392], [5.757, 10.185, 17.826], [0.199, 5.12, 21.982], [6.459, 2.815, 19.193], [0.914, 3.21, 20.5], [3.084, 6.653, 23.98], [8.013, 4.6, 22.426], [5.114, 1.555, 19.977], [0.588, 3.112, 23.889], [8.458, 6.478, 24.07], [6.744, 10.057, 22.369], [4.213, 3.288, 20.416], [3.792, 1.641, 18.409], [5.447, 5.117, 21.941], [4.661, 9.135, 16.558], [5.552, 1.396, 22.134], [3.821, 8.36, 20.327], [4.228, 8.335, 23.491], [1.918, 3.108, 22.363], [7.608, 9.982, 18.586], [2.741, 8.362, 22.076], [1.629, 10.058, 22.446], [10.28, 8.917, 14.116], [4.28, 1.148, 23.743], [10.014, 1.316, 19.83], [1.98, 6.991, 20.076], [9.65, 8.127, 23.647], [0.398, 6.538, 23.951], [5.342, 8.375, 21.781], [2.818, 4.9, 22.136], [8.519, 1.322, 18.379], [5.805, 1.839, 24.751], [5.524, 4.764, 19.691], [9.529, 9.828, 19.713], [8.675, 3.058, 24.451], [6.954, 6.427, 22.553], [3.173, 6.482, 18.074], [8.063, 0.968, 23.021], [0.399, 5.643, 15.598], [4.347, 5.036, 23.645], [9.632, 4.332, 20.379], [9.442, 6.596, 19.84], [7.707, 7.979, 18.916], [1.56, 5.33, 17.651], [3.504, 3.112, 23.814], [8.868, 2.645, 20.898], [4.62, 6.668, 19.616], [6.527, 3.367, 15.88], [5.576, 6.864, 23.927], [2.758, 1.244, 22.222], [1.711, 6.562, 22.382], [7.81, 3.213, 17.687], [6.986, 4.996, 18.165], [6.036, 4.391, 24.431], [9.515, 3.87, 18.505], [2.614, 0.098, 18.508], [3.969, 7.097, 16.296], [0.29, 8.214, 19.601], [6.865, 2.905, 23.512], [9.076, 0.396, 14.683], [6.471, 8.126, 16.168], [0.003, 2.583, 15.891], [8.275, 9.665, 16.523], [2.523, 0.905, 14.802], [5.253, 3.324, 15.312], [0.928, 4.825, 16.553], [4.049, 10.313, 20.174], [8.208, 4.055, 14.189], [2.374, 3.32, 18.677], [6.035, 5.836, 16.343], [7.808, 8.392, 16.221], [3.485, 8.578, 18.338], [8.471, 2.161, 13.053], [4.197, 4.783, 18.103], [4.667, 2.041, 15.043], [1.619, 9.682, 20.249], [8.752, 7.41, 16.017], [3.62, 6.234, 14.105], [0.987, 3.455, 16.397], [6.269, 1.069, 13.602], [7.056, 6.062, 14.342], [4.572, 4.43, 14.992], [5.281, 0.906, 14.5], [2.827, 10.178, 16.559], [1.872, 7.693, 14.218], [8.079, 6.942, 19.681]]}, "structure_after_r2SCAN": {"cell_angstrom": [10.5, 10.5, 30.0], "elements": "Si Si O O Si O Si O Si Si O O O O O O Si O O Si O O Si O O O O O Si O O O O Si O O Si Si O O Si O Si Si O O Si Si O O O O O O Si O O O O O O O Si O O Si O Si Si O O Si O O O O O O Hf O Hf O O O Hf O O O O O O O Hf O O Hf O O O Hf O Hf Hf Hf Hf O Hf O Hf Hf O Hf O O O O O Hf O O Hf Hf O O Hf Hf O O O O O O O O O Hf Hf O O O Hf O Hf Hf Ca O B O Ca B B O Ca Ca Ca B O O O O O O Ca O O O O B O O B", "tags": "010100001110000111011110010011111110011000011100010101100011100111101110222111122111211111221222111121221221211221212112212121111211122211211112111111111111111111111111111", "positions_angstrom": [[4.026, 0.804, 6.218], [8.124, 4.8, 10.867], [7.85, 9.579, 5.372], [7.028, 5.06, 12.028], [6.425, 9.243, 6.13], [7.815, 1.216, 8.586], [9.622, 6.257, 6.047], [5.628, 2.714, 8.865], [4.872, 8.035, 11.127], [2.526, 2.533, 10.696], [1.506, 5.48, 11.732], [0.784, 2.546, 5.527], [5.471, 4.987, 5.578], [0.204, 5.222, 5.347], [9.85, 6.064, 7.666], [5.631, 7.579, 9.689], [7.008, 2.224, 9.584], [2.006, 10.077, 9.801], [6.724, 6.075, 7.639], [6.476, 6.305, 9.205], [10.522, 4.309, 9.747], [3.585, 3.698, 10.363], [0.43, 4.35, 11.312], [9.876, 7.841, 5.7], [8.093, 5.905, 5.538], [3.745, 9.181, 11.534], [2.8, 4.302, 5.466], [1.184, 4.244, 7.54], [6.886, 6.557, 12.767], [6.656, 1.525, 11.001], [1.385, 6.426, 9.28], [2.081, 2.048, 9.235], [0.522, 1.648, 14.925], [4.662, 3.976, 9.166], [5.586, 5.097, 9.79], [3.598, 0.368, 7.752], [8.024, 10.09, 8.496], [1.878, 6.789, 10.794], [5.352, 7.079, 12.462], [4.524, 2.376, 6.062], [1.084, 0.961, 5.83], [5.212, 10.276, 5.746], [9.383, 9.387, 5.942], [7.614, 9.095, 11.397], [9.462, 4.736, 11.877], [9.13, 2.831, 15.71], [1.238, 4.073, 5.928], [2.177, 0.593, 8.54], [4.113, 4.438, 7.719], [3.151, 1.277, 11.52], [6.049, 7.687, 5.731], [3.459, 6.942, 10.902], [2.629, 0.649, 5.35], [8.254, 9.356, 9.914], [7.524, 1.298, 12.355], [6.734, 9.429, 7.732], [9.28, 9.691, 7.547], [1.032, 0.646, 7.418], [7.957, 3.476, 9.965], [1.253, 2.986, 11.623], [0.966, 7.957, 11.507], [10.432, 10.447, 5.249], [4.257, 4.004, 6.162], [8.229, 10.303, 12.308], [7.966, 6.078, 9.871], [0.952, 8.619, 13.024], [7.925, 7.644, 12.088], [0.467, 5.274, 8.56], [2.615, 10.231, 11.319], [6.037, 9.249, 11.372], [1.621, 10.097, 12.63], [6.55, 6.152, 6.045], [5.292, 10.164, 23.494], [7.758, 8.745, 22.152], [2.743, 10.288, 23.608], [0.778, 1.552, 18.048], [6.951, 6.569, 20.079], [-0.011, 1.374, 21.558], [-0.007, 7.581, 15.564], [10.266, 10.316, 23.65], [9.594, 1.741, 23.298], [0.511, 8.479, 17.291], [0.016, 8.518, 21.564], [4.687, 10.439, 14.36], [9.361, 5.079, 23.165], [6.512, 0.302, 19.966], [5.555, 10.465, 17.384], [-0.007, 5.383, 21.541], [6.168, 3.032, 18.731], [0.72, 3.494, 20.014], [2.854, 6.945, 23.535], [7.782, 4.893, 21.981], [4.838, 1.801, 19.536], [0.358, 3.404, 23.444], [8.227, 6.771, 23.625], [6.514, 10.349, 21.924], [3.932, 3.53, 19.999], [3.514, 1.889, 17.954], [5.216, 5.376, 21.491], [4.517, 9.369, 16.128], [5.322, 1.689, 21.689], [3.614, 8.604, 19.88], [3.997, 8.628, 23.046], [1.687, 3.4, 21.918], [7.393, 10.269, 18.204], [2.51, 8.654, 21.632], [1.399, 10.351, 22.001], [10.153, 8.931, 13.947], [4.049, 1.441, 23.298], [9.854, 1.566, 19.43], [1.739, 7.266, 19.632], [9.419, 8.42, 23.202], [0.167, 6.831, 23.506], [5.107, 8.658, 21.339], [2.588, 5.193, 21.691], [8.326, 1.592, 18.041], [5.575, 2.132, 24.306], [5.235, 5.008, 19.281], [9.261, 10.102, 19.368], [8.445, 3.351, 24.006], [6.723, 6.72, 22.108], [2.942, 6.783, 17.576], [7.833, 1.261, 22.577], [-0.276, 5.559, 15.014], [4.117, 5.328, 23.2], [9.474, 4.658, 19.884], [9.193, 6.874, 19.43], [7.471, 8.27, 18.495], [1.261, 5.931, 16.697], [3.273, 3.405, 23.369], [8.648, 2.988, 20.333], [4.408, 6.932, 19.122], [6.508, 3.575, 15.578], [5.346, 7.157, 23.482], [2.527, 1.536, 21.777], [1.48, 6.855, 21.937], [7.654, 3.443, 17.359], [6.775, 5.228, 17.871], [5.805, 4.684, 23.986], [9.377, 4.285, 17.982], [2.367, 0.327, 18.013], [3.887, 7.32, 15.888], [0.033, 8.512, 19.221], [6.634, 3.198, 23.067], [9.125, 0.549, 14.562], [6.334, 8.379, 15.74], [-0.013, 2.676, 15.595], [8.099, 9.912, 16.224], [2.57, 1.167, 14.316], [5.267, 3.539, 14.956], [0.577, 5.016, 15.92], [3.784, 10.554, 19.7], [8.373, 4.198, 14.036], [2.128, 3.555, 18.193], [5.93, 6.108, 16.034], [7.658, 8.63, 15.942], [3.286, 8.829, 17.882], [8.656, 2.306, 12.771], [3.844, 5.03, 17.697], [4.706, 2.269, 14.63], [1.341, 10.012, 19.824], [8.601, 7.633, 15.907], [3.5, 6.292, 13.702], [0.894, 3.696, 16.026], [6.583, 1.204, 13.679], [7.208, 6.146, 14.236], [4.575, 4.634, 14.633], [5.356, 1.102, 14.235], [2.715, 10.428, 16.081], [1.713, 7.642, 14.062], [7.832, 7.236, 19.269]]}, "run_times": ["melt and quench of 2 cells with the learned potential PET-MAD, 64 runs (171 atoms): 2,069 to 6,524 s each on 4 vCPUs (AMD EPYC, Intel Xeon).", "r²SCAN relaxation, 128 runs (171 atoms): 123 to 849 s each on 16 vCPUs (AMD EPYC, Intel Xeon).", "HSE06 single point, 4 runs (171 atoms): 473 to 707 s each on 16 vCPUs (AMD EPYC)."]}